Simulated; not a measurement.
{"formula": "NbSeS", "space_group": "R3m", "property": "refractive index and optical absorption", "method": {"name": "r²SCAN+rVV10 by independent particles, moved to HSE06's gap, without excitons, local fields, phonons or spin–orbit coupling", "program": "dft", "known_error": "We have no test on magnets, and in our tests on 54 other crystals with direct gaps over 1.2 eV, it missed the refractive index measured below the gap by 3% on average."}, "notes": ["The onsets share the error of HSE06's gap. In our one test on a magnet of a 4d or 5d metal HSE06's gap was about 2 eV wider than the measured one, and in 44 magnetic insulators of 3d metals it missed by 0.7 eV on average.", "The remaining notes are on the crystal's structure and ground state.", "r²SCAN+rVV10 can choose the wrong magnetic order, or give one to a crystal that really has none."], "caution": "Some of these results are doubtful; see the notes after them.", "values": {"refractive_index_at_long_wavelengths": 4.43, "electronic_permittivity": 19.6, "refractive_index_at_589_nm": 3.0, "refractive_index_at_589_nm_by_polarisation": {"across c": 3.11, "along c": 2.78}, "birefringence_at_long_wavelengths": 1.836, "birefringence_at_589_nm": 0.501, "abbe_number": null, "onset_of_direct_absorption_at_1_per_μm_eV": 0.7, "onset_above_band_gap_eV": 0.09, "onset_of_direct_absorption_at_10_per_μm_eV": 0.73, "direct_absorption_at_589_nm_per_μm": 12, "efficiency_of_an_ideal_solar_cell_0.5_μm_thick_by_direct_absorption_percent": 18.8}, "structure": {"cell": {"a": 3.403, "c": 18.952}, "sites": [["Nb", "3a", 0, 0, 0], ["Se", "3a", 0, 0, 0.2428], ["S", "3a", 0, 0, 0.413]], "relaxed_in": "r²SCAN+rVV10", "starting_structure": "a calculated one from the Open Quantum Materials Database"}, "ground_state": {"method": "r²SCAN+rVV10", "program": "dft", "energy_above_hull_meV_per_atom": 13, "magnetic_order": "antiferromagnetic"}, "notes_on_the_results": {"notes": ["Every transition is moved up by 0.37 eV, which makes the least direct gap 0.70 eV, as in HSE06. The band gap in HSE06 is 0.61 eV, and without phonons nothing is absorbed between the two.", "The transition across r²SCAN+rVV10's least direct gap is weak: its Kane energy 2|p|²/m is 0.36 eV, as a mean over polarisations (0.53 across c and 0.02 along c). The first transition at that point whose mean Kane energy is 1 eV or more lies 2.35 eV higher. But absorption is strong just above that gap, so the transition across the least direct gap doesn't describe the edge.", "The polarisations' onsets lie close together: their spread, from where one reaches 1 per μm to where all do, is 0.06 eV.", "Up to 8 eV, the mean ε₂, smoothed by 0.1 eV, has peaks of 26 at 0.9 eV, 11 at 3.4 eV, 15 at 4.5 eV and 13 at 5.8 eV.", "Light of 589 nm lies above the direct gap, so the index there is the real part of a complex one, which we haven't tested and which can change fast with the wavelength. The mean index rises by 0.3593 from 656 to 486 nm, for an Abbe number of 5.6, which doesn't count, since the crystal absorbs at or near those wavelengths.", "Sunlight (AM1.5G) offers 62.0 mA/cm² above the band gap of 0.61 eV, of which a film 500 nm thick on a mirror, with no reflection at its front, absorbs 60.7 by direct transitions. With only the radiative loss of a perfect absorber with that gap, a film's efficiency would be 18.8%. That is as uncertain as the absorption near the edge.", "The shift exceeds the gap that it corrects, so the strength of the absorption near the edge is uncertain. Where that absorption is strong, the index is uncertain too, even at long wavelengths. In a magnet one shift for all transitions is crude, and those within an ion's own shell, which colour many such crystals, are missing. Its magnetic order, with its orbitals, has less symmetry than the given structure, and so adds to any difference between polarisations. Domains, or warmth, would average that part out. Local fields would lower the index and the absorption most for light polarised perpendicular to its layers. In our tests on four layered semiconductors, that index less the one within the layers was 0.2 to 0.6 too high, so a large birefringence may be half the real one, and a small one many times too small or of the wrong sign.", "The order of its spins splits polarisations that the given structure makes alike, so the spread of the onsets is unsure, and the birefringence may owe something to that order.", "HSE06 can hold up moments and open a false gap in a compound of a 4d or 5d metal that is really a metal, as many ruthenates and molybdates are.", "The remaining notes are on the crystal's structure and ground state.", "In its magnetic order, a distortion shifts atoms by up to 0.01 Å, which is averaged out in the structure that is given.", "Calculated moments can open a gap as narrow as this crystal's in one that is really a metal, as r²SCAN's do in TaSe₂, though a real gap may also be wider."]}, "run_times": {"this_property": ["HSE06 single point with band energies, 2 runs (12 atoms, 36 k-points, spin-polarised): 61 s (bands at 5 k-points) and 85 s (bands at 9 k-points) on 16 vCPUs (AMD EPYC).", "PBEsol+U single point (12 atoms, 15 k-points, spin-polarised): 7 s on 4 vCPUs (AMD EPYC).", "HSE06 single point (12 atoms, 36 k-points, spin-polarised): 25 s on 16 vCPUs (AMD EPYC).", "r²SCAN+rVV10 single point with independent-particle optics (12 atoms, 1,200 k-points, 139 bands, k·p interpolation between the k-points, spin-polarised): 5.0 min on 16 vCPUs (AMD EPYC).", "r²SCAN+rVV10 single point with independent-particle optics (12 atoms, 1,200 k-points, 1 k-point for the optics, 36 empty bands, spin-polarised): 4.3 min on 16 vCPUs (AMD EPYC).", "Together these used 3.2 vCPU-hours."]}}